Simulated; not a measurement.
{"material": "amorphous H₃₅Si₃₀N₂₅O₁₀ at 2.206 g/cm³", "nominal_atomic_percent": {"H": 35.0, "N": 25.0, "O": 10.0, "Si": 30.0}, "how_its_cells_were_made": "Learned potentials (NEPs) cooled 6 melts of about 132 atoms (starting temperature 3500 to 4000 K) at 7.6 to 35 K/ps, at the stated density. Of several coolings of each, the amorphous one of lowest energy was annealed by the learned potential PET-MAD. The amorphous ones were 6 from the NEP fitted to PBEsol. VASP, in r²SCAN+rVV10 without spin, then relaxed each glass's atoms at 0 K. Springs hindered gas molecules from forming while it was hot, and O from bonding to C or H. The density is an input. So fast a quench leaves far more dangling bonds than a real film has, and the composition may really crystallise or unmix.", "remarks": ["Some of these results are doubtful; see the notes after them."], "cell": "Number 6 of 6. One cell's values scatter about the glass's.", "atoms_in_the_cell": {"H": 47, "N": 33, "O": 13, "Si": 40}, "structure": {"method": "A learned potential's quench, last relaxed in r²SCAN+rVV10 by our DFT code.", "cubic_cell_side_angstrom": 11.149, "positions_angstrom": {"H": [[5.34, 9.08, 2.55], [7.46, 10.72, 0.88], [0.8, 7.5, 8.54], [4.61, 6.76, 10.25], [8.23, 8.6, 0.31], [3.67, 10.75, 6.47], [2.63, 1.75, 6.28], [0.05, 4.92, 6.36], [9.96, 9.49, 10.38], [10.54, 6.66, 6.08], [6.31, 4.28, 0.09], [2.77, 8.4, 0.83], [3.8, 9.33, 3.69], [2.76, 9.27, 8.89], [4.91, 0.66, 2.99], [5.32, 9.58, 7.29], [6.2, 0.68, 7.5], [8.07, 10.24, 9.61], [5.08, 9.63, 8.91], [1.32, 7.11, 2.72], [9.3, 10.19, 1.74], [10.48, 5.76, 8.87], [8.41, 0.72, 8.11], [6.46, 8.54, 9.93], [6.01, 7.43, 0.91], [4.38, 2.23, 7.18], [2.14, 5.76, 8.26], [6.17, 0.32, 9.99], [6.57, 6.35, 9.65], [10.46, 0.86, 9.06], [2.82, 10.69, 1.54], [0.68, 8.58, 4.78], [9.32, 1.06, 3.84], [3.6, 7.63, 8.45], [0.67, 5.17, 3.95], [5.01, 4.8, 0.69], [7.3, 3.56, 3.73], [10.16, 6.4, 2.92], [8.72, 4.21, 0.58], [2.91, 2.58, 8.63], [8.03, 7.52, 2.63], [2.37, 8.79, 6.73], [2.22, 6.28, 10.45], [8.14, 5.15, 2.17], [0.66, 6.09, 0.9], [4.65, 4.19, 8.71], [9.21, 2.78, 7.84]], "N": [[5.44, 4.72, 5.28], [3.55, 5.89, 3.42], [9.56, 9.69, 6.98], [5.05, 8.84, 6.66], [3.42, 7.7, 1.22], [7.59, 8.3, 5.48], [3.58, 6.55, 6.17], [3.54, 0.32, 9.8], [6.2, 1.87, 1.09], [8.11, 11.1, 5.56], [1.44, 11.1, 5.01], [0.83, 1.32, 1.26], [4.78, 3.34, 3.03], [4.02, 4.95, 0.87], [10.27, 0.81, 3.53], [2.06, 3.67, 2.3], [6.01, 1.84, 5.14], [1.5, 0.21, 7.98], [11.13, 5.54, 9.62], [8.59, 7.75, 8.86], [9.04, 1.67, 1.15], [9.74, 7.02, 6.58], [0.64, 9.93, 2.53], [7.64, 2.54, 9.98], [7.1, 6.1, 7.06], [4.64, 4.91, 8.0], [1.21, 10.07, 10.76], [10.49, 1.13, 6.49], [0.24, 8.34, 8.65], [2.94, 8.8, 3.77], [6.73, 3.31, 7.39], [0.69, 2.82, 4.93], [0.57, 3.05, 8.07]], "O": [[9.65, 9.33, 4.13], [7.48, 0.67, 3.13], [4.85, 2.69, 9.98], [8.33, 5.84, 4.55], [5.9, 10.18, 4.49], [10.63, 3.32, 2.58], [10.26, 2.91, 10.2], [4.93, 9.74, 0.23], [5.39, 7.44, 4.41], [8.43, 4.87, 8.92], [2.46, 4.14, 6.38], [3.46, 1.77, 1.34], [1.31, 3.78, 10.94]], "Si": [[8.75, 9.49, 5.48], [3.57, 4.44, 2.46], [5.78, 1.96, 6.86], [8.03, 3.34, 8.49], [2.39, 0.32, 6.47], [7.9, 8.83, 10.03], [9.12, 0.21, 6.94], [3.3, 2.03, 9.95], [0.19, 1.18, 5.0], [2.17, 10.51, 9.36], [3.6, 8.03, 7.03], [2.75, 7.32, 2.89], [2.05, 2.59, 0.75], [10.65, 6.46, 0.01], [7.68, 6.31, 8.69], [5.07, 8.51, 1.24], [0.21, 1.35, 8.01], [6.19, 2.86, 10.84], [4.82, 1.85, 2.15], [8.7, 6.24, 2.97], [10.52, 1.81, 2.0], [8.93, 2.91, 11.09], [5.94, 3.4, 4.28], [1.45, 9.62, 4.08], [9.9, 8.24, 7.81], [0.08, 8.69, 10.38], [3.51, 6.31, 11.13], [0.81, 3.8, 3.44], [7.54, 0.9, 1.52], [3.15, 5.31, 7.28], [10.18, 10.22, 2.91], [0.31, 3.88, 9.67], [4.98, 10.6, 9.98], [4.51, 6.11, 4.82], [5.97, 8.71, 5.25], [0.89, 3.72, 6.47], [5.99, 4.81, 6.93], [8.18, 6.73, 5.89], [1.4, 10.81, 1.18], [6.8, 0.41, 4.59]]}}, "density": {"method": "It's an input.", "g_per_cm3": 2.21}, "pressure": {"method": "The static pressure at that density, in r²SCAN+rVV10 by our DFT code.", "known_error": "It was within 1.5 GPa of VASP's in 19 films. It depends on the quench, and isn't a prediction of a deposited film's stress.", "gpa": 2.3}, "thermal_conductivity": {"method": "Calculated by the harmonic theory of Allen and Feldman, in r²SCAN+rVV10 without spin, by our plane-wave PAW DFT code. That relaxed the cell's atoms again at its volume, to 0.003 eV/Å, and found its force constants by perturbation theory, at 500 eV and the k-point (¼, ¼, ¼). They were interpolated to 4×4×4 wavevectors, with the long-ranged forces of the Born charges. A mode's diffusivity sums its couplings to the others by the heat flux, and we gave that sum's delta function a Gaussian's standard deviation of 1.8 meV, which is four spacings of the lower half of the modes. The modes have Bose–Einstein statistics, and the structure is frozen at every temperature. Anharmonicity, the long free paths of sound waves, any electrons' heat and a film's interfaces are left out.", "known_error": "It failed its check, and can read far too low. For 17 films of silicon nitride, silicon and carbon at room temperature, it gave a median 0.7 of the measured value, and 0.4 to 1.0 for eight in ten. It told them apart no better than one constant does. Hydrogenated silicon came out at a third of the measured value, and a bulk diamond-like carbon at under a tenth. Three carbon films read 0.8 to 1.5 at room temperature, and 0.4 to 0.9 at 100 K.", "at_300_k_w_per_m_k": 0.749, "along_x_y_and_z_at_300_k_w_per_m_k": [0.718, 0.772, 0.758], "by_temperature_w_per_m_k": {"100 K": 0.349, "150 K": 0.497, "200 K": 0.603, "250 K": 0.685, "300 K": 0.749, "400 K": 0.841, "500 K": 0.9, "600 K": 0.939}}, "dielectric_response": {"method": "Perturbation theory in r²SCAN+rVV10 by our DFT code, on a shifted 2×2×2 mesh, with the ions' part from the harmonic modes at Γ. One soft mode can dominate that part in a cell.", "known_error": "These weren't checked against measurements, and defect levels in a quenched cell's gap can inflate them. In 16 cells the electronic constant was a median 7% above that of a method in VASP, and the static one 11%.", "electronic_dielectric_constant": 3.42, "static_dielectric_constant": 6.05, "mean_born_charges_e": {"H": -0.26, "N": -2.21, "O": -1.98, "Si": 2.77}}, "notes_on_the_results": {"remarks": ["The cells together hold free molecules, which a real film might lose: 1 H4Si."]}, "run_times": ["r²SCAN+rVV10 relaxation, perturbation theory with a field and Allen–Feldman sums in our DFT code (133 atoms): 854 s on 16 vCPUs (AMD EPYC)."]}